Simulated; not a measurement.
{"formula": "LaSi2", "space_group": "I4_1/amd", "property": "surface energy and work function", "of": {"face": "(1 1 2)", "termination": "Si, with La at 0.48 Å beneath it as cut"}, "method": {"name": "r²SCAN on a slab", "program": "dft", "known_error": "In our r²SCAN tests, work functions were 0.2 eV too low on average and up to 0.7 (37 faces of 16 crystals), and five elements' mean surface energies within 21% of measurement; compounds' are untested."}, "notes": ["The surface stress is rough: in our test on one face of a metal, it went from 0.8 to 1.9 N/m with the mesh and the thickness.", "The cut breaks 25.8 La–Si (3.14 to 3.31 Å) and 4.3 Si–Si (2.44 Å) bonds per nm², for the two new faces together.", "The slab is bare and stoichiometric. A learned potential (PET-OMat) chose its cut and starting positions, from which r²SCAN relaxed it. A reconstruction may have been missed, and no other thickness was tried."], "caution": "The crystal's structure or ground state is in some doubt; see the notes after the results.", "structure": {"origin_choice": 2, "cell": {"a": 4.381, "c": 13.667}, "sites": [["La", "4a", 0, 0.75, 0.125], ["Si", "8e", 0, 0.25, 0.2897]], "relaxed_in": "r²SCAN", "starting_structure": "a calculated one from the Materials Project", "slab": {"atoms": 30, "thickness_A": 14.1, "surface_cell": {"a": 6.2, "b": 7.5, "gamma": 90.0}}}, "values": {"surface_energy_J_per_m2": 0.76, "work_function_eV": 3.69, "tensile_surface_stress_averaged_over_directions_N_per_m": 1.5, "outer_atoms_move_out_from_slab_middle_A": {"Si": -0.02}}, "ground_state": {"method": "r²SCAN", "program": "dft", "energy_above_hull_meV_per_atom": 0, "magnetic_order": "none"}, "notes_on_the_results": {"notes": ["The remaining notes are on the crystal's structure and ground state.", "Learned potentials relaxed some other structures of this formula and put them higher, and DFT didn't calculate them, so one may still be lower."]}, "run_times": {"this_property": ["The learned potential PET-OMat, first guess at the structure, which DFT may not use (6 atoms): 7 s on 4 vCPUs (Intel Xeon).", "The learned potential PET-OMat, screening and relaxations of candidate slabs, 3 runs (at most 112 atoms): from 25 s (1 face) to 1.7 min (12 faces) on 16 vCPUs (AMD EPYC), summing to 2.7 min.", "r²SCAN relaxation in a fixed cell (30 atoms, 30 k-points, cell with vacuum, 5 steps): 1.7 min on 4 vCPUs (Intel Xeon 6975P-C).", "r²SCAN relaxation in a fixed cell, 2 runs (cell with vacuum, 5 steps): 11 s (12 atoms, 81 k-points) and 26 s (24 atoms, 45 k-points) on 16 vCPUs (AMD EPYC).", "r²SCAN single point, 4 runs: from 29 s (6 atoms, 1,690 k-points) to 3.0 min (30 atoms, 72 k-points, cell with vacuum) on 4 vCPUs, summing to 5.1 min.", "r²SCAN single point, 2 runs (cell with vacuum): 13 s (12 atoms, 169 k-points) and 28 s (24 atoms, 104 k-points) on 16 vCPUs (AMD EPYC).", "Together these used 92 vCPU-minutes.", "These runs were for 3 cuts of its faces together."]}}